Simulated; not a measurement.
{"formula": "KMo3O9", "space_group": "C2/m", "property": "the paramagnet's gap, local moments and mass enhancement, from its d electrons' repulsion", "method": {"name": "DFT+DMFT, starting from the crystal as relaxed in r²SCAN+U (U = 2.7 eV on Mo)", "program": "w2dynamics 1.1.5; Quantum ESPRESSO 7.5; TRIQS 4.0.2", "settings": {"double_counting": "following", "bands": "pbesol", "kelvin": 600, "anion_u": true}, "run_in": "PBEsol+DMFT at 600 K", "by_quantity": ["band gap: PBEsol+DMFT at 600 K, paramagnetic"], "in_general": "Dynamical mean-field theory solves open d shells' density–density repulsion by quantum Monte Carlo, without magnetic order, spin–orbit coupling or correlations between atoms. It starts from DFT, with a fixed U lowering anions' p levels. U is from linear response (±0.5 eV), and J 70% of the atom's. Gaps are mostly within 1 eV of measurement (Fe₂O₃'s is nearly doubled), γ within about threefold. Some Mott insulators stay metallic. This calculation starts from PBEsol's bands. In our tests its gaps on r²SCAN's and PBEsol's bands differed by up to about 0.8 eV, either way. On r²SCAN's its γ was lower in 9 of 10 metals, typically by 15%, and so further below measurement in 8. On r²SCAN's bands over a third of the high-spin oxides of Mn, Fe and Co didn't settle, and so got no values. On PBEsol's, the fluoride MnF₂'s gap is 2 to 4 eV too narrow. Quantum ESPRESSO gives the bands and U. TRIQS gives the orbitals and lattice sums, and w2dynamics the Monte Carlo, which TRIQS repeats. Our own scripts run the loop, fit the self-energy, and derive gaps, masses and γ.", "caveats": ["A broad band may give none, though it holds many states. The gap is found from a self-energy that is continued from imaginary frequencies, so gaps that differ by under about 0.4 eV may differ only by noise.", "Hund's coupling, the double counting and the use of a U on anions were chosen here to suit measured gaps, masses and heat capacities, perhaps including this crystal's."]}, "values": {"paramagnet's_state_by_DMFT_(insulator_semimetal_bad_metal_damped_metal_or_Fermi_liquid)": "insulator", "paramagnet's_gap_by_DMFT_in_eV": 0.6, "magnetic_ions'_share_of_the_states_at_the_poorer_edge_of_the_gap_by_DMFT_taken_as_0_if_there_is_no_gap_or_a_wide_band_sets_it_in_%": 0, "mass_enhancement_by_DMFT": null, "electronic_heat_capacity_coefficient_γ_by_DMFT_per_formula_unit_in_mJ/(mol_K²)": null, "paramagnet's_largest_lasting_local_moment_along_one_axis_by_DMFT_in_μB": 0, "largest_instantaneous_local_moment_along_one_axis_by_DMFT_in_μB": 1.58}, "structure": {"cell": {"a": 14.634, "b": 7.666, "c": 6.409, "beta": 92.4}, "sites": [["K", "4i", 0.1909, 0, 0.8391], ["Mo", "4i", 0.3768, 0, 0.3616], ["Mo", "8j", 0.0604, 0.2399, 0.2665], ["O", "4g", 0, 0.2442, 0], ["O", "4i", 0.0374, 0, 0.2942], ["O", "4i", 0.2763, 0, 0.4856], ["O", "4i", 0.3481, 0, 0.102], ["O", "4i", 0.4609, 0, 0.6943], ["O", "8j", 0.0826, 0.2634, 0.5861], ["O", "8j", 0.1702, 0.2348, 0.1993]], "relaxed_in": "r²SCAN+U (U = 2.7 eV on Mo)", "starting_structure": "a measured one from the Crystallography Open Database"}, "notes_on_the_results": {"notes": ["DFT+DMFT of the paramagnet at 600 K, by w2dynamics and TRIQS on Quantum ESPRESSO's PBEsol bands without spin. The p levels are lowered by a fixed U, from linear response in other compounds: 8 eV on O. The d shells have U from linear response and J at 70% of the free atom's: 3.9 and 0.53 eV for Mo2. Those of Mo1 have too few states just above or just below the Fermi level to count as open, and were left as bands.", "The paramagnet is an insulator, with a gap of 0.6 eV, where the bands have a gap of 0.7 eV. In their nearest 0.5 eV, the main bodies of states are 87% Mo2 d on the filled side and 67% Mo2 d on the empty one.", "Mo2's d shell holds 3.31 electrons with its share of the bonds (3.43 in the bands), and that number fluctuates by ±1.12. Electrons in each orbital, lowest level first (x lies along a, and z at right angles to a and b): dyz 0.92; mixed 0.67; dxy 0.66; mixed 0.51; mixed 0.56.", "Mo2's moment is 1.58 μB at any instant, as a root mean square along one axis, and 0.00 μB of that lasts rather than being screened. Its d states peak at about −7.7, −0.6, +1.0 and +5.1 eV from the middle of the gap. Peaks that lie over 1 eV away are rough, and may merge. A broad band may give none, though it holds many states. The gap is found from a self-energy that is continued from imaginary frequencies, so gaps that differ by under about 0.4 eV may differ only by noise."]}, "run_times": {"this_calculation": ["Quantum ESPRESSO, DFPT@PBEsol linear-response Hubbard U with its ground state (26 atoms, 1 perturbed atom, coarse k- and q-meshes): 6.8 min on 16 vCPUs (AMD EPYC)."]}}